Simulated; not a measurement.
{"formula": "Ba3Zn5", "space_group": "P6_3/mmc", "property": "orbital make-up of the electronic states", "method": {"name": "r²SCAN, with Löwdin's projections of the states", "program": "our DFT code", "known_error": "In our tests on 61 crystals, our DFT code and VASP agreed within 0.05 eV on a centre and 1 point on a share nine times in ten, but another choice of orbitals often changes a share by 10 to 60% of itself, and typically moves a centre by 0.1 eV, or by 0.3 for an early metal's d and 0.7 for a metal's p."}, "notes": ["Our DFT code projects the states on free atoms' orbitals, made orthogonal by Löwdin's method, and our own script averages over energy, so counts and shares are approximate.", "A shell's centre is the mean energy of the middle 80% of its filled states, over all its element's atoms, and its marks are the means around their 10% and 90% points. Its count includes its share of the bonds, so a formally empty shell has one too.", "In our tests against measurement (in arXiv:1505.05245 and arXiv:2007.11150), r²SCAN put the d states of Zn and Cd 1.6 to 3.2 eV too high.", "Energies are from the Fermi level, and states are counted down to −17 eV. A shell may have gaps between its marks, so its centre is a mean and needn't be a level. Weight in a distant band can pull a mark far out, and the centre too.", "Densities of states are of both spins, and are converged to about 5%, except beside narrow peaks and in dips. Those at the Fermi level are averaged over about 0.1 eV, so beside a steep edge they take in its tail.", "The empty d shell of Ba is projected on for the shares, and not for the counts.", "The d shell of Ba is wide enough to take in part of the neighbours' states, so its weight at the Fermi level can be too high.", "These states are calculated without spin–orbit coupling, which would split Ba 5p."], "caution": "Some of these results are doubtful; see the notes after them.", "structure": {"cell": {"a": 6.108, "c": 13.685}, "sites": [["Ba", "2a", 0, 0, 0], ["Ba", "4f", "1/3", "2/3", 0.1187], ["Zn", "4f", "1/3", "2/3", 0.6369], ["Zn", "6h", 0.8604, 0.7208, 0.25]], "relaxed_in": "r²SCAN", "starting_structure": "a calculated one, made by putting other elements into a structure from the Materials Project or the Crystallography Open Database and relaxing it with the learned potential PET-OMat"}, "values": {"filled_shells": {"Ba 5p": {"electrons_per_atom": 6.0, "centre_eV": -14.28, "lower_mark_eV": -14.9, "upper_mark_eV": -13.8}, "Zn 3d": {"electrons_per_atom": 10.0, "centre_eV": -7.21, "lower_mark_eV": -7.7, "upper_mark_eV": -6.8}}, "states_at_the_fermi_level_per_eV_per_atom": 0.67, "mean_states_per_eV_per_atom_in_ranges_from_the_fermi_level": {"−1.5 to 0 eV": 0.58, "−0.3 to 0 eV": 0.68, "0 to 0.3 eV": 0.64, "0 to 1.5 eV": 0.68}, "shares_at_the_fermi_level_percent": {"Ba 5d": 54, "Zn 3d": 1, "the rest": 45}, "states_at_the_fermi_level_per_eV_per_atom_of_its_element": {"Ba 5d": 0.98, "Zn 3d": 0.007}}, "ground_state": {"method": "r²SCAN", "program": "our DFT code", "energy_above_hull_meV_per_atom": 10, "magnetic_order": "none"}, "notes_on_the_results": {"notes": ["Within 1.5 eV of the Fermi level the density of states, per eV and atom and averaged over about 0.1 eV, is highest (0.94) at +1.30 eV. Within 1.5 eV of the Fermi level it is lowest (0.39) at the lower end of that range.", "The rest of the states lies in shells that aren't named, such as most elements' outer s, or in no orbital, as between the atoms. At the Fermi level it is so large that the named shells are a poor description. Most metals' empty p shells aren't projected on, so their neighbours' counts and shares take in part of that weight."]}, "run_times": {"this_property": ["Our DFT code, r²SCAN single point with density of states, 2 runs (16 atoms, 147 k-points, 845-point k-mesh for the density of states): 28 to 30 s each on 16 vCPUs (AMD EPYC).", "Of these, the runs added for the analysis of the shells (methods run: r²SCAN) used 7.5 vCPU-minutes.", "Of these, the runs added for the analysis of the Fermi level (methods run: r²SCAN) used 8.0 vCPU-minutes.", "A calculation may also rest on runs that weren't added for it."]}}